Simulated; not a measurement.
{"title": "H* + H* → H₂(g), at two bonded surface atoms (Si–H and Si–H) on H-covered Si(110)", "sort": "recombinative desorption", "process": "epitaxy on Si from the vapour, or its doping, pretreatment or contamination", "equation": "H* + H* → H₂(g)", "surface": "H-covered Si(110): unreconstructed. Each dangling bond bears H. The site is two bonded surface atoms (Si and Si), which each bear H. In the equation, * marks a group on the surface.", "series": [{"series": "recombinative desorption, as the face changes (reaction: H* + H* → H₂(g); crystal: Si; cover of the other sites: H)", "what_changes": "the face", "here": "(110), at two bonded surface atoms (Si–H and Si–H)"}, {"series": "recombinative desorption, as the reaction changes (crystal: Si; face: (110); cover of the other sites: H; site: two bonded surface atoms)", "what_changes": "the reaction", "here": "H* + H* → H₂(g), at two bonded surface atoms (Si–H and Si–H)"}, {"series": "recombinative desorption, as the crystal changes (reaction: H* + H* → H₂(g); face: (110); cover of the other sites: H; site: two bonded surface atoms)", "what_changes": "the crystal", "here": "Si, at two bonded surface atoms (Si–H and Si–H)"}, {"series": "recombinative desorption, as the site changes (reaction: H* + H* → H₂(g); crystal: Si; face: (110); cover of the other sites: H)", "what_changes": "the site", "here": "at two bonded surface atoms (Si–H and Si–H)"}, {"series": "recombinative desorption, as the site's atoms change (reaction: H* + H* → H₂(g); crystal: Si; face: (110); cover of the other sites: H; site: two bonded surface atoms)", "what_changes": "the site's atoms", "here": "at two bonded surface atoms (Si–H and Si–H)"}], "method": {"slab": "The slab has 5 atomic layers, and was built at the bulk's r²SCAN+rVV10 lattice constants. Its lowest layer is held, as is the underside's ending of H. The top's reconstruction and cover were chosen, and weren't tested against others. For this record DFT relaxed all but the 24 held atoms of the slab's 84 (Si₆₀H₂₄), in a periodic cell of 11.53 by 10.87 Å at 90° (1.25 nm²) that is 25 Å high.", "dft": "Plane-wave PAW DFT in our DFT code, with a cutoff of 510 eV (around which the plane waves fade out), a 2×2 mesh of k-points shifted from Γ by 0.5 and 0.5 of a step, Gaussian smearing of 0.02 eV and a dipole correction. Each gas is one molecule in a box, at the same cutoff. Structures were converged on r²SCAN+rVV10's own forces, to 0.03 eV/Å unless a doubt says otherwise, by our optimiser, in which a learned potential only chooses the next point. Each energy is then a single point with a search for lower electronic states, magnetic ones included. The values in HSE06-D3(BJ), rev-vdW-DF2 and RPBE are such single points on r²SCAN+rVV10's structures, and not those methods' own minima or saddles. RPBE has no dispersion term, so can put a state that dispersion binds, as it does a large adsorbed molecule, far too high.", "search": "Paths were searched with the potential PET-MAD (PET-MAD-S 1.6, learned from r²SCAN without spin), with D3(BJ) added. From 3 choices of reacting atoms it relaxed 96 poses with the bonds half made, tried to climb from 3 of them to saddles, and drove the bonds from 10 other starts, and found 13 paths, repeats included. 4 of the lowest paths were then tried in DFT. The record gives one that runs downhill from the gas if there is one, and otherwise the lowest, preferring those without side reactions. Each saddle has a negative curvature in DFT, and was followed down on both sides. A lower path, or another reaction altogether, may exist.", "clusters": "A value “on a cluster” is the slab's in HSE06-D3(BJ), plus the named method's less HSE06-D3(BJ)'s on H14Si6, which is cut from each structure around the reacting atoms, with H on its 10 cut bonds. A gas is its own cluster. Those runs are our DFT code's, all-electron and scalar-relativistic, with the functionals in x2c-TZVPPall with added diffuse functions, and with no counterpoise correction. CCSD(T) is on restricted Hartree–Fock orbitals, with a frozen core and frozen natural orbitals, in x2c-TZVPPall, and MP2 adds the step to x2c-QZVPPall with diffuse functions, without extrapolating. Whatever the cluster leaves out, such as most of a molecule's binding by dispersion, stays the hybrid's. As a test of the cut, the change from r²SCAN+rVV10 to HSE06-D3(BJ) in the barrier differs by 0.04 eV between cluster and slab, or 1% of that value.", "zero_point_terms": "They are harmonic, from the vibrations of 10 atoms at and around the reacting bonds, with all the others held. Each is for r²SCAN+rVV10's own states, and needn't suit a method whose value is between others."}, "known_errors": ["This sort of step missed our check against measurements. Against 6 measured barriers to the desorption of H₂ from Si, Ge and diamond, and of HCl and HBr from Ge, with zero-point terms added and the lowest of our mechanisms for each, r²SCAN+rVV10 was off by 0.33 eV on average (15% of their mean size), and too high in 4. On the same structures the error was 0.34 eV (15%) in HSE06-D3(BJ), 0.43 eV (19%) in rev-vdW-DF2, 0.49 eV (21%) in RPBE. Of 8 differences over 0.3 eV between those cases, r²SCAN+rVV10 had the right sign in 8, and was off by 0.63 eV (39%) on average. Most of the references rest on desorption peaks with an assumed prefactor, and are uncertain by about 15%. The largest misses, on diamond, are each for one mechanism. ", "In 94 random steps of this kind, a second search with two to four times the tries found a path more than 0.1 eV lower, or one with no barrier, in 6, where barriers averaged 1.0 eV. Six slower ones hadn't ended, and neither search can find a mechanism that wasn't among its routes.", "On our structures, mostly of non-metals, VASP's single points repeated 133 of r²SCAN+rVV10's barriers to 0.008 eV on average (1% of their mean size), and 159 reaction energies to 0.012 eV (1%). A finer k-mesh moved such values by under 0.01 eV on average (under 1%), and by 0.17 eV at most.", "Energies are electronic ones, extrapolated to no smearing, with no zero-point, thermal or entropy terms and no spin–orbit coupling. They hold for this slab and coverage, and the slab's size wasn't varied for this case."], "reacting_bonds": {"site_and_mechanism": "the two groups join and leave", "bonds_to_form": ["H83–H84"], "bonds_to_break": ["Si5–H83", "Si2–H84"], "pairs_that_the_search_drew_together": ["Si2–H83"]}, "outcome": "One saddle was found on the path.", "values": [{"quantity": "barrier", "definition": "The energy of the saddle less that of the surface before the step.", "eV": {"r²SCAN+rVV10": 2.85, "CCSD(T) on a cluster": 3.08, "HSE06-D3(BJ)": 2.83, "rev-vdW-DF2": 2.7, "RPBE": 2.72, "ωB97M-V on a cluster": 3.05}, "agreement": "The slab's 3 methods with dispersion span 0.15 eV, or 5% of r²SCAN+rVV10's value.", "zero_point_term_to_add_eV": {"r²SCAN+rVV10": -0.11}}, {"quantity": "reverse barrier", "definition": "The energy of the saddle less that of the path's end.", "eV": {"r²SCAN+rVV10": 0.61, "CCSD(T) on a cluster": 0.86, "HSE06-D3(BJ)": 0.67, "rev-vdW-DF2": 0.75, "RPBE": 0.81, "ωB97M-V on a cluster": 0.81}, "agreement": "The slab's 3 methods with dispersion span 0.14 eV, or 23% of r²SCAN+rVV10's value.", "zero_point_term_to_add_eV": {"r²SCAN+rVV10": 0.01}}, {"quantity": "reaction energy", "definition": "The energy of the products apart less that of the surface before the step. It's negative where the step releases energy. The surface after is the lowest of 3 relaxed forms.", "eV": {"r²SCAN+rVV10": 2.28, "CCSD(T) on a cluster": 2.27, "HSE06-D3(BJ)": 2.25, "rev-vdW-DF2": 2.02, "RPBE": 1.88, "ωB97M-V on a cluster": 2.32}, "agreement": "The slab's 3 methods with dispersion agree on the sign, and span 0.26 eV, or 11% of r²SCAN+rVV10's value. RPBE, without dispersion, has the same sign as r²SCAN+rVV10.", "zero_point_term_to_add_eV": {"r²SCAN+rVV10": -0.16}}, {"quantity": "reaction energy before anything leaves", "definition": "The energy of the path's end less that of the surface before the step.", "eV": {"r²SCAN+rVV10": 2.23, "CCSD(T) on a cluster": 2.21, "HSE06-D3(BJ)": 2.16, "rev-vdW-DF2": 1.95, "RPBE": 1.91, "ωB97M-V on a cluster": 2.23}, "agreement": "The slab's 3 methods with dispersion agree on the sign, and span 0.28 eV, or 13% of r²SCAN+rVV10's value. RPBE, without dispersion, has the same sign as r²SCAN+rVV10.", "zero_point_term_to_add_eV": {"r²SCAN+rVV10": -0.12}}, {"quantity": "desorption energy of what leaves", "definition": "The energy of the products apart less that of the path's end. It includes the surface's relaxation afterwards, and no barrier to it was searched for.", "eV": {"r²SCAN+rVV10": 0.05, "CCSD(T) on a cluster": 0.06, "HSE06-D3(BJ)": 0.09, "rev-vdW-DF2": 0.06, "RPBE": -0.03, "ωB97M-V on a cluster": 0.08}, "agreement": "The slab's 3 methods with dispersion agree on the sign, and span 0.04 eV.", "zero_point_term_to_add_eV": {"r²SCAN+rVV10": -0.05}}], "rate_constants": {"about": "log₁₀ of rates in s⁻¹ over one saddle at one site, by harmonic transition-state theory. Each takes its method's energies, and r²SCAN+rVV10's quantum vibrations of the atoms that the zero-point terms cover, with those under 50 cm⁻¹ raised to that. The spread is that of the methods with dispersion. It isn't the whole error, since tunnelling, other paths, anharmonic motion and the other atoms' entropy are left out. None is given where a barrier is too low for the theory, or from a molecule that the method binds by under 3kT. They haven't been checked against measurements, and aren't rates of growth or etching.", "tables": [{"of": "From the surface before the step over the saddle.", "rates": [{"celsius": 400, "log10_per_second": {"r²SCAN+rVV10": -7.3, "CCSD(T) on a cluster": -9.0, "HSE06-D3(BJ)": -7.2, "rev-vdW-DF2": -6.2, "RPBE": -6.3, "ωB97M-V on a cluster": -8.8}, "spread_in_decades": 2.8}, {"celsius": 600, "log10_per_second": {"r²SCAN+rVV10": -2.5, "CCSD(T) on a cluster": -3.8, "HSE06-D3(BJ)": -2.4, "rev-vdW-DF2": -1.6, "RPBE": -1.7, "ωB97M-V on a cluster": -3.6}, "spread_in_decades": 2.2}, {"celsius": 800, "log10_per_second": {"r²SCAN+rVV10": 0.5, "CCSD(T) on a cluster": -0.6, "HSE06-D3(BJ)": 0.6, "rev-vdW-DF2": 1.2, "RPBE": 1.1, "ωB97M-V on a cluster": -0.4}, "spread_in_decades": 1.8}, {"celsius": 1000, "log10_per_second": {"r²SCAN+rVV10": 2.6, "CCSD(T) on a cluster": 1.7, "HSE06-D3(BJ)": 2.6, "rev-vdW-DF2": 3.2, "RPBE": 3.1, "ωB97M-V on a cluster": 1.8}, "spread_in_decades": 1.5}]}]}, "states": {"about": "All of these are r²SCAN+rVV10's, unless a key names another method. An atom's number is its place in the cell, and a bonded neighbour is any atom within about 1.3 times the sum of the covalent radii, which at a saddle can be a mere contact. Energies count from the surface before the step, with any arriving gas far away. An imaginary wavenumber is from DFT's curvature along a direction that the optimiser's model gave, so its size is a lower limit. Stiff vibrations are the harmonic ones above 1300 cm⁻¹, of the atoms around the reacting bonds alone. Bader's charges are left out where their basins were doubtful, and on a slab with covalent bonds between like atoms, where their signs can mislead. Löwdin's are on another scale, and are too positive by the electrons that their orbitals miss, as their mean shows. A slab's gap and edges are those of the whole thin slab at its k-points, surface states and underside included, so they aren't the material's own. Those points omit Γ, so they can overstate even the slab's gap, and serve only to compare states. Where a molecule has no bound empty level, its LUMO is a state of its box. The dipole is the whole cell's, and is positive where its positive end is on top.", "in_order": [{"state": "the surface before the step", "is": "a minimum", "energy_eV": 0.0, "lengths_Å": {"H83–H84": 3.64, "Si5–H83": 1.5, "Si2–H84": 1.49, "Si2–H83": 3.17}, "stiff_vibrations_per_cm": [2145, 2146, 2149, 2153], "bonded_neighbours_Å": {"Si2": "H84 1.49, Si4 2.34, Si5 2.34, Si14 2.35", "Si5": "H83 1.50, Si2 2.34, Si3 2.34, Si17 2.35", "H83": "Si5 1.50", "H84": "Si2 1.49"}, "loewdin_charges_e": {"Si2": 0.14, "Si5": 0.14, "H83": -0.05, "H84": -0.05, "mean of all atoms": 0.04}, "gap_eV": {"r²SCAN+rVV10": 2.07, "HSE06-D3(BJ)": 2.5}, "band_edges_from_the_vacuum_eV": {"r²SCAN+rVV10": {"highest_filled": -5.29, "lowest_empty": -3.23}, "HSE06-D3(BJ)": {"highest_filled": -5.52, "lowest_empty": -3.02}}, "dipole_e_Å": 0.0}, {"state": "the path's start", "is": "a minimum", "energy_eV": 0.0, "lengths_Å": {"H83–H84": 3.64, "Si5–H83": 1.5, "Si2–H84": 1.5, "Si2–H83": 3.17}}, {"state": "the saddle", "is": "a saddle", "energy_eV": 2.85, "lengths_Å": {"H83–H84": 1.01, "Si5–H83": 2.0, "Si2–H84": 1.66, "Si2–H83": 1.68}, "angles_deg": {"Si5–H83–H84": 150, "Si2–H84–H83": 74}, "imaginary_wavenumber_per_cm": 991, "stiff_vibrations_per_cm": [1545, 1769, 2127, 2159], "bonded_neighbours_Å": {"Si2": "H84 1.66, H83 1.68, Si14 2.34, Si4 2.35, Si5 2.38", "Si5": "Si17 2.36, Si3 2.37, Si2 2.38", "H83": "Si2 1.68", "H84": "Si2 1.66"}, "loewdin_charges_e": {"Si2": 0.25, "Si5": -0.21, "H83": 0.16, "H84": 0.04, "mean of all atoms": 0.04}, "gap_eV": {"r²SCAN+rVV10": 1.73, "HSE06-D3(BJ)": 2.14}, "dipole_e_Å": 0.02}, {"state": "the path's end", "is": "a minimum", "energy_eV": 2.23, "lengths_Å": {"H83–H84": 0.74, "Si5–H83": 3.88, "Si2–H84": 3.33, "Si2–H83": 3.19}, "stiff_vibrations_per_cm": [2133, 2161, 4378], "bonded_neighbours_Å": {"Si2": "Si5 2.28, Si14 2.33, Si4 2.34", "Si5": "Si2 2.28, Si3 2.38, Si17 2.41", "H83": "H84 0.74", "H84": "H83 0.74"}, "loewdin_charges_e": {"Si2": 0.23, "Si5": -0.14, "H83": 0.04, "H84": 0.03, "mean of all atoms": 0.04}, "gap_eV": {"r²SCAN+rVV10": 1.03, "HSE06-D3(BJ)": 1.45}, "dipole_e_Å": -0.05}, {"state": "the surface after the step", "is": "a minimum", "stiff_vibrations_per_cm": [2137, 2160], "bonded_neighbours_Å": {"Si2": "Si5 2.28, Si4 2.37, Si14 2.41", "Si5": "Si2 2.28, Si17 2.32, Si3 2.34"}, "loewdin_charges_e": {"Si2": -0.14, "Si5": 0.21, "mean of all atoms": 0.04}, "gap_eV": {"r²SCAN+rVV10": 0.99, "HSE06-D3(BJ)": 1.41}, "band_edges_from_the_vacuum_eV": {"r²SCAN+rVV10": {"highest_filled": -5.14, "lowest_empty": -4.15}, "HSE06-D3(BJ)": {"highest_filled": -5.35, "lowest_empty": -3.94}}, "dipole_e_Å": -0.07}, {"state": "the leaving gas", "is": "a molecule of H₂", "lengths_Å": {"H83–H84": 0.74}, "stiff_vibrations_per_cm": [4431], "bonded_neighbours_Å": {"H83": "H84 0.74", "H84": "H83 0.74"}, "loewdin_charges_e": {"H83": 0.04, "H84": 0.04, "mean of all atoms": 0.04}, "homo_lumo_gap_eV": {"r²SCAN+rVV10": 10.91, "HSE06-D3(BJ)": 11.49}}]}, "structures": {"about": "Positions in Å of the reacting groups and the atoms that hold them, with the vacuum along +z. The slab is periodic in its plane, so two bonded atoms may be printed a cell apart. The minima and saddles are r²SCAN+rVV10's.", "the path's start": "Si2 3.84 1.37 14.88; Si3 7.69 1.37 14.88; Si4 1.92 2.71 14.88; Si5 5.76 2.71 14.88; Si14 3.84 0.00 12.97; Si17 5.77 4.08 12.97; H83 5.76 3.58 16.09; H84 3.84 0.49 16.09", "the saddle": "Si2 3.93 1.57 14.56; Si3 7.60 1.40 14.86; Si4 1.92 2.74 14.84; Si5 5.81 2.93 15.11; Si14 3.86 -0.09 12.92; Si17 5.76 4.07 13.04; H83 4.63 1.63 16.09; H84 3.96 0.88 16.07", "the path's end": "Si2 4.05 1.73 14.45; Si3 7.66 1.41 14.86; Si4 1.97 2.74 14.81; Si5 5.85 2.92 15.19; Si14 3.87 -0.05 12.97; Si17 5.72 4.02 13.05; H83 3.67 0.59 17.41; H84 3.10 0.15 17.22"}, "run_times": ["relaxations with the learned potential PET-MAD and D3(BJ) (84 atoms): 15 s on 8 vCPUs (Intel Xeon).", "search for the step's paths with the learned potential PET-MAD and D3(BJ) (84 atoms): 389 s on 16 vCPUs (AMD EPYC).", "r²SCAN+rVV10 relaxation in our DFT code, with the learned potential PET-MAD choosing the steps, 4 runs (82 to 84 atoms): 29 to 51 s each on 16 vCPUs (AMD EPYC).", "r²SCAN+rVV10 single point in our DFT code, with a search for lower electronic states, 8 runs (82 to 84 atoms): 43 to 174 s each on 16 vCPUs (AMD EPYC, Intel Xeon).", "r²SCAN+rVV10 search for saddles and their ends in our DFT code, with the learned potential PET-MAD choosing the steps (84 atoms): 1,099 s on 16 vCPUs (AMD EPYC).", "r²SCAN+rVV10 relaxation of a molecule in our DFT code, with the learned potential PET-MAD choosing the steps (2 atoms): 17 s on 8 vCPUs (AMD EPYC).", "r²SCAN+rVV10 single point of a molecule in our DFT code, with a search for lower electronic states (2 atoms): 28 s on 8 vCPUs (Intel Xeon).", "rev-vdW-DF2 single point of a molecule in our DFT code, with a search for lower electronic states (2 atoms): 12 s on 8 vCPUs (Intel Xeon).", "RPBE single point of a molecule in our DFT code, with a search for lower electronic states (2 atoms): 10 s on 8 vCPUs (Intel Xeon).", "HSE06-D3(BJ) single point of a molecule in our DFT code, with a search for lower electronic states (2 atoms): 13 s on 8 vCPUs (Intel Xeon).", "rev-vdW-DF2 single point in our DFT code, with a search for lower electronic states (84 atoms): 37 s on 16 vCPUs (AMD EPYC).", "RPBE single point in our DFT code, with a search for lower electronic states (84 atoms): 26 s on 16 vCPUs (AMD EPYC).", "HSE06-D3(BJ) single point in our DFT code, with a search for lower electronic states (84 atoms): 14 s on one H200.", "rev-vdW-DF2 single points on 3 structures in our DFT code, with a search for lower electronic states (84 atoms): 127 s on 16 vCPUs (AMD EPYC).", "RPBE single points on 3 structures in our DFT code, with a search for lower electronic states (84 atoms): 101 s on 16 vCPUs (AMD EPYC).", "HSE06-D3(BJ) single points on 3 structures in our DFT code, with a search for lower electronic states (84 atoms): 39 s on one H200.", "r²SCAN+rVV10 force constants by finite differences in our DFT code, 4 runs (82 to 84 atoms): 237 to 357 s each on 16 vCPUs (AMD EPYC).", "r²SCAN+rVV10 force constants by finite differences in our DFT code (2 atoms): 42 s on 8 vCPUs (Intel Xeon).", "single points of a molecule or a capped cluster in HSE06-D3(BJ), ωB97M-V, r²SCAN+rVV10, in a triple-zeta basis, in our DFT code, 5 runs (2 to 20 atoms): 3 to 10 s each on 8 vCPUs (AMD EPYC).", "CCSD(T) of a molecule or a capped cluster in a triple-zeta basis, with MP2 in a quadruple-zeta one, in our DFT code, 4 runs (18 to 20 atoms): 44 to 93 s each on 16 vCPUs (AMD EPYC, Intel Xeon).", "CCSD(T) of a molecule or a capped cluster in a triple-zeta basis, with MP2 in a quadruple-zeta one, in our DFT code (2 atoms): 3 s on 8 vCPUs (AMD EPYC)."]}